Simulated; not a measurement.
{"series": "A free film of anatase (I4₁/amd) TiO2 with (112) faces, 6 layers of cations thick, at its crystal's own lattice, with n × (HF taken up) on each face of the cell", "what_changes": "the number n", "about": "These values are gathered from the members' own records, and the series may have further members that aren't given here. A pair of members is compared in the methods that have both. The methods disagree on it if two put it in opposite orders, each by more than any stated margin, and it's otherwise too close to tell if one is within that margin. Signs are counted likewise. A percentage is null where the mean size is within the margin. Agreement between methods doesn't show that they're right.", "quantities": [{"quantity": "the mean surface energy of its two faces, against free HF at 0 K, in J/m²", "methods_and_checks": ["Single points, in VASP unless another code is named, on r²SCAN+rVV10 structures that the learned potential PET-MAD searched, at 0 K with static nuclei. One-shot HSE06 is HSE06's energy and levels on r²SCAN+rVV10's orbitals, without self-consistency. It hasn't been checked against measurements. A search with twice the effort, from another seed, found a lower form, by over 0.02 J/m², in 3 of 34 films with an ending or moved ions that keep their phase. The largest gain was 0.09 J/m², or 8% of their mean surface energy. The records give the forms so found, but a film with no such start may have missed as much."], "members": [{"member": "n = 1", "r²SCAN+rVV10": 0.231, "r²SCAN": 0.101, "PBEsol": 0.058, "LDA": 0.085, "one-shot HSE06": 0.073, "HSE06": 0.078}, {"member": "n = 3", "note": "It was cut through a plane of cations, which left at least one face grooved or stepped, with its outer plane only partly filled. Its layers here are equal groups of cations in order of their heights as cut, and one may span two planes. It lies on another cut of the crystal than the one that breaks the fewest bonds, on which it ended higher or left its phase. Like films may lie on either cut, and a difference between them can be mainly due to that. The bare film that its change counts from lies on another cut of the crystal, so that change includes rearranging the film from one cut to the other.", "r²SCAN+rVV10": -1.185, "r²SCAN": -1.23, "PBEsol": -1.137, "LDA": -1.382, "one-shot HSE06": -1.081, "HSE06": -1.086}], "agreement": {"margin": 0.02, "all methods": {"on_each_member's_sign": {"agree": 2, "disagree": 0}, "on_each_pair's_order": {"agree": 1, "disagree": 0}}, "r²SCAN against r²SCAN+rVV10": {"on_each_member's_sign": {"agree": 2, "disagree": 0}, "on_each_pair's_order": {"agree": 1, "disagree": 0}, "mean_difference": -0.0875, "mean_absolute_difference_as_percent_of_the_mean_size": 12.4, "mean_absolute_difference_in_changes_between_members_as_percent_of_their_mean_size": 6.0}, "PBEsol against r²SCAN+rVV10": {"on_each_member's_sign": {"agree": 2, "disagree": 0}, "on_each_pair's_order": {"agree": 1, "disagree": 0}, "mean_difference": -0.0625, "mean_absolute_difference_as_percent_of_the_mean_size": 15.6, "mean_absolute_difference_in_changes_between_members_as_percent_of_their_mean_size": 15.6}, "LDA against r²SCAN+rVV10": {"on_each_member's_sign": {"agree": 2, "disagree": 0}, "on_each_pair's_order": {"agree": 1, "disagree": 0}, "mean_difference": -0.171, "mean_absolute_difference_as_percent_of_the_mean_size": 24.2, "mean_absolute_difference_in_changes_between_members_as_percent_of_their_mean_size": 3.6}, "one-shot HSE06 against r²SCAN+rVV10": {"on_each_member's_sign": {"agree": 2, "disagree": 0}, "on_each_pair's_order": {"agree": 1, "disagree": 0}, "mean_difference": -0.027, "mean_absolute_difference_as_percent_of_the_mean_size": 18.5, "mean_absolute_difference_in_changes_between_members_as_percent_of_their_mean_size": 18.5}, "HSE06 against r²SCAN+rVV10": {"on_each_member's_sign": {"agree": 2, "disagree": 0}, "on_each_pair's_order": {"agree": 1, "disagree": 0}, "mean_difference": -0.027, "mean_absolute_difference_as_percent_of_the_mean_size": 17.8, "mean_absolute_difference_in_changes_between_members_as_percent_of_their_mean_size": 17.8}}}, {"quantity": "the film's energy over the compound's usual crystal, against free HF at 0 K, in meV per cation", "methods_and_checks": ["Single points, in VASP unless another code is named, on r²SCAN+rVV10 structures that the learned potential PET-MAD searched, at 0 K with static nuclei. One-shot HSE06 is HSE06's energy and levels on r²SCAN+rVV10's orbitals, without self-consistency. It hasn't been checked against measurements. A search with twice the effort, from another seed, found a lower form, by over 0.02 J/m², in 3 of 34 films with an ending or moved ions that keep their phase. The largest gain was 0.09 J/m², or 8% of their mean surface energy. The records give the forms so found, but a film with no such start may have missed as much."], "members": [{"member": "n = 1", "r²SCAN+rVV10": 65.7, "r²SCAN": -11.8, "PBEsol": -45.8, "LDA": -9.9, "one-shot HSE06": -68.5, "HSE06": -68.1}, {"member": "n = 3", "note": "It was cut through a plane of cations, which left at least one face grooved or stepped, with its outer plane only partly filled. Its layers here are equal groups of cations in order of their heights as cut, and one may span two planes. It lies on another cut of the crystal than the one that breaks the fewest bonds, on which it ended higher or left its phase. Like films may lie on either cut, and a difference between them can be mainly due to that. The bare film that its change counts from lies on another cut of the crystal, so that change includes rearranging the film from one cut to the other.", "r²SCAN+rVV10": -363.8, "r²SCAN": -415.5, "PBEsol": -408.3, "LDA": -455.0, "one-shot HSE06": -418.3, "HSE06": -421.0}], "agreement": {"margin": 3.0, "all methods": {"on_each_member's_sign": {"agree": 1, "disagree": 1}, "on_each_pair's_order": {"agree": 1, "disagree": 0}}, "r²SCAN against r²SCAN+rVV10": {"on_each_member's_sign": {"agree": 1, "disagree": 1}, "on_each_pair's_order": {"agree": 1, "disagree": 0}, "mean_difference": -64.6, "mean_absolute_difference_as_percent_of_the_mean_size": 30.1, "mean_absolute_difference_in_changes_between_members_as_percent_of_their_mean_size": 6.0}, "PBEsol against r²SCAN+rVV10": {"on_each_member's_sign": {"agree": 1, "disagree": 1}, "on_each_pair's_order": {"agree": 1, "disagree": 0}, "mean_difference": -78.0, "mean_absolute_difference_as_percent_of_the_mean_size": 36.3, "mean_absolute_difference_in_changes_between_members_as_percent_of_their_mean_size": 15.6}, "LDA against r²SCAN+rVV10": {"on_each_member's_sign": {"agree": 1, "disagree": 1}, "on_each_pair's_order": {"agree": 1, "disagree": 0}, "mean_difference": -83.4, "mean_absolute_difference_as_percent_of_the_mean_size": 38.8, "mean_absolute_difference_in_changes_between_members_as_percent_of_their_mean_size": 3.6}, "one-shot HSE06 against r²SCAN+rVV10": {"on_each_member's_sign": {"agree": 1, "disagree": 1}, "on_each_pair's_order": {"agree": 1, "disagree": 0}, "mean_difference": -94.3, "mean_absolute_difference_as_percent_of_the_mean_size": 43.9, "mean_absolute_difference_in_changes_between_members_as_percent_of_their_mean_size": 18.6}, "HSE06 against r²SCAN+rVV10": {"on_each_member's_sign": {"agree": 1, "disagree": 1}, "on_each_pair's_order": {"agree": 1, "disagree": 0}, "mean_difference": -95.5, "mean_absolute_difference_as_percent_of_the_mean_size": 44.5, "mean_absolute_difference_in_changes_between_members_as_percent_of_their_mean_size": 17.8}}}, {"quantity": "the film's gap, in eV", "methods_and_checks": ["Single points, in VASP unless another code is named, on r²SCAN+rVV10 structures that the learned potential PET-MAD searched, at 0 K with static nuclei. One-shot HSE06 is HSE06's energy and levels on r²SCAN+rVV10's orbitals, without self-consistency. The crystals' ionisation energies in HSE06, one-shot or self-consistent, against 9 from photoemission on oxides and GaN: 7% off on average (our mark is 10%), and 3 are too large in size; the changes between them are 71% off (mark 50%), and 24 of 27 go the right way. This missed our marks. A search with twice the effort, from another seed, found a lower form, by over 0.02 J/m², in 3 of 34 films with an ending or moved ions that keep their phase. The largest gain was 0.09 J/m², or 8% of their mean surface energy. The records give the forms so found, but a film with no such start may have missed as much. With hydrogen on the faces, the levels depend on which of several nearly tied arrangements is lowest. In 33 of our first 94 watered films with several forms, those within 0.1 eV of each other differed by over 0.5 eV in the vacuum's step, and by up to 1.9 eV, or 30% of an ionisation energy. One-shot gaps are wider than self-consistent ones by 10% in TiO2, 32% in CeO2, and within 5% of them in our other compounds that had both."], "members": [{"member": "n = 1", "r²SCAN+rVV10": 2.74, "one-shot HSE06": 4.27, "HSE06": 3.89}, {"member": "n = 3", "note": "It was cut through a plane of cations, which left at least one face grooved or stepped, with its outer plane only partly filled. Its layers here are equal groups of cations in order of their heights as cut, and one may span two planes. It lies on another cut of the crystal than the one that breaks the fewest bonds, on which it ended higher or left its phase. Like films may lie on either cut, and a difference between them can be mainly due to that. The bare film that its change counts from lies on another cut of the crystal, so that change includes rearranging the film from one cut to the other.", "r²SCAN+rVV10": 2.74, "one-shot HSE06": 4.28, "HSE06": 3.88}], "agreement": {"margin": 0.05, "all methods": {"on_each_member's_sign": {"agree": 2, "disagree": 0}, "on_each_pair's_order": {"agree": 0, "disagree": 0, "too_close_to_tell": 1}}, "one-shot HSE06 against r²SCAN+rVV10": {"on_each_member's_sign": {"agree": 2, "disagree": 0}, "on_each_pair's_order": {"agree": 0, "disagree": 0, "too_close_to_tell": 1}, "mean_difference": 1.53, "mean_absolute_difference_as_percent_of_the_mean_size": 56.0, "mean_absolute_difference_in_changes_between_members_as_percent_of_their_mean_size": null}, "HSE06 against r²SCAN+rVV10": {"on_each_member's_sign": {"agree": 2, "disagree": 0}, "on_each_pair's_order": {"agree": 0, "disagree": 0, "too_close_to_tell": 1}, "mean_difference": 1.14, "mean_absolute_difference_as_percent_of_the_mean_size": 41.8, "mean_absolute_difference_in_changes_between_members_as_percent_of_their_mean_size": null}}}, {"quantity": "the crystal's ionisation energy through the film's faces, as their mean, in eV", "methods_and_checks": ["Single points, in VASP unless another code is named, on r²SCAN+rVV10 structures that the learned potential PET-MAD searched, at 0 K with static nuclei. One-shot HSE06 is HSE06's energy and levels on r²SCAN+rVV10's orbitals, without self-consistency. The crystals' ionisation energies in HSE06, one-shot or self-consistent, against 9 from photoemission on oxides and GaN: 7% off on average (our mark is 10%), and 3 are too large in size; the changes between them are 71% off (mark 50%), and 24 of 27 go the right way. This missed our marks. A search with twice the effort, from another seed, found a lower form, by over 0.02 J/m², in 3 of 34 films with an ending or moved ions that keep their phase. The largest gain was 0.09 J/m², or 8% of their mean surface energy. The records give the forms so found, but a film with no such start may have missed as much. With hydrogen on the faces, the levels depend on which of several nearly tied arrangements is lowest. In 33 of our first 94 watered films with several forms, those within 0.1 eV of each other differed by over 0.5 eV in the vacuum's step, and by up to 1.9 eV, or 30% of an ionisation energy. One-shot gaps are wider than self-consistent ones by 10% in TiO2, 32% in CeO2, and within 5% of them in our other compounds that had both."], "members": [{"member": "n = 1", "r²SCAN+rVV10": 8.28, "one-shot HSE06": 8.98, "HSE06": 9.08}, {"member": "n = 3", "note": "It was cut through a plane of cations, which left at least one face grooved or stepped, with its outer plane only partly filled. Its layers here are equal groups of cations in order of their heights as cut, and one may span two planes. It lies on another cut of the crystal than the one that breaks the fewest bonds, on which it ended higher or left its phase. Like films may lie on either cut, and a difference between them can be mainly due to that. The bare film that its change counts from lies on another cut of the crystal, so that change includes rearranging the film from one cut to the other.", "r²SCAN+rVV10": 8.55, "one-shot HSE06": 9.25, "HSE06": 9.4}], "agreement": {"margin": 0.05, "all methods": {"on_each_member's_sign": {"agree": 2, "disagree": 0}, "on_each_pair's_order": {"agree": 1, "disagree": 0}}, "one-shot HSE06 against r²SCAN+rVV10": {"on_each_member's_sign": {"agree": 2, "disagree": 0}, "on_each_pair's_order": {"agree": 1, "disagree": 0}, "mean_difference": 0.7, "mean_absolute_difference_as_percent_of_the_mean_size": 8.3, "mean_absolute_difference_in_changes_between_members_as_percent_of_their_mean_size": 0.0}, "HSE06 against r²SCAN+rVV10": {"on_each_member's_sign": {"agree": 2, "disagree": 0}, "on_each_pair's_order": {"agree": 1, "disagree": 0}, "mean_difference": 0.825, "mean_absolute_difference_as_percent_of_the_mean_size": 9.8, "mean_absolute_difference_in_changes_between_members_as_percent_of_their_mean_size": 18.5}}}, {"quantity": "the energy of the change from the bare film, against free HF at 0 K, in eV for each (HF taken up)", "methods_and_checks": ["Single points, in VASP unless another code is named, on r²SCAN+rVV10 structures that the learned potential PET-MAD searched, at 0 K with static nuclei. One-shot HSE06 is HSE06's energy and levels on r²SCAN+rVV10's orbitals, without self-consistency. It hasn't been checked against measurements. A search with twice the effort, from another seed, found a lower form, by over 0.02 J/m², in 3 of 34 films with an ending or moved ions that keep their phase. The largest gain was 0.09 J/m², or 8% of their mean surface energy. The records give the forms so found, but a film with no such start may have missed as much."], "members": [{"member": "n = 1", "r²SCAN+rVV10": -1.728, "r²SCAN": -1.616, "PBEsol": -1.491, "LDA": -1.826, "one-shot HSE06": -1.43, "HSE06": -1.445}, {"member": "n = 3", "note": "It was cut through a plane of cations, which left at least one face grooved or stepped, with its outer plane only partly filled. Its layers here are equal groups of cations in order of their heights as cut, and one may span two planes. It lies on another cut of the crystal than the one that breaks the fewest bonds, on which it ended higher or left its phase. Like films may lie on either cut, and a difference between them can be mainly due to that. The bare film that its change counts from lies on another cut of the crystal, so that change includes rearranging the film from one cut to the other.", "r²SCAN+rVV10": -1.435, "r²SCAN": -1.346, "PBEsol": -1.222, "LDA": -1.499, "one-shot HSE06": -1.176, "HSE06": -1.188}], "agreement": {"margin": 0.03, "all methods": {"on_each_member's_sign": {"agree": 2, "disagree": 0}, "on_each_pair's_order": {"agree": 1, "disagree": 0}}, "r²SCAN against r²SCAN+rVV10": {"on_each_member's_sign": {"agree": 2, "disagree": 0}, "on_each_pair's_order": {"agree": 1, "disagree": 0}, "mean_difference": 0.1, "mean_absolute_difference_as_percent_of_the_mean_size": 6.4, "mean_absolute_difference_in_changes_between_members_as_percent_of_their_mean_size": 7.8}, "PBEsol against r²SCAN+rVV10": {"on_each_member's_sign": {"agree": 2, "disagree": 0}, "on_each_pair's_order": {"agree": 1, "disagree": 0}, "mean_difference": 0.225, "mean_absolute_difference_as_percent_of_the_mean_size": 14.2, "mean_absolute_difference_in_changes_between_members_as_percent_of_their_mean_size": 8.2}, "LDA against r²SCAN+rVV10": {"on_each_member's_sign": {"agree": 2, "disagree": 0}, "on_each_pair's_order": {"agree": 1, "disagree": 0}, "mean_difference": -0.081, "mean_absolute_difference_as_percent_of_the_mean_size": 5.1, "mean_absolute_difference_in_changes_between_members_as_percent_of_their_mean_size": 11.6}, "one-shot HSE06 against r²SCAN+rVV10": {"on_each_member's_sign": {"agree": 2, "disagree": 0}, "on_each_pair's_order": {"agree": 1, "disagree": 0}, "mean_difference": 0.279, "mean_absolute_difference_as_percent_of_the_mean_size": 17.6, "mean_absolute_difference_in_changes_between_members_as_percent_of_their_mean_size": 13.3}, "HSE06 against r²SCAN+rVV10": {"on_each_member's_sign": {"agree": 2, "disagree": 0}, "on_each_pair's_order": {"agree": 1, "disagree": 0}, "mean_difference": 0.265, "mean_absolute_difference_as_percent_of_the_mean_size": 16.8, "mean_absolute_difference_in_changes_between_members_as_percent_of_their_mean_size": 12.3}}}, {"quantity": "the mean surface stress, in N/m", "methods_and_checks": ["Single points, in VASP unless another code is named, on r²SCAN+rVV10 structures that the learned potential PET-MAD searched, at 0 K with static nuclei. One-shot HSE06 is HSE06's energy and levels on r²SCAN+rVV10's orbitals, without self-consistency. It hasn't been checked against measurements. A search with twice the effort, from another seed, found a lower form, by over 0.02 J/m², in 3 of 34 films with an ending or moved ions that keep their phase. The largest gain was 0.09 J/m², or 8% of their mean surface energy. The records give the forms so found, but a film with no such start may have missed as much."], "members": [{"member": "n = 1", "r²SCAN+rVV10": -0.03}, {"member": "n = 3", "note": "It was cut through a plane of cations, which left at least one face grooved or stepped, with its outer plane only partly filled. Its layers here are equal groups of cations in order of their heights as cut, and one may span two planes. It lies on another cut of the crystal than the one that breaks the fewest bonds, on which it ended higher or left its phase. Like films may lie on either cut, and a difference between them can be mainly due to that. The bare film that its change counts from lies on another cut of the crystal, so that change includes rearranging the film from one cut to the other.", "r²SCAN+rVV10": 0.82}]}]}